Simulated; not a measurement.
{"formula": "Zr3CoIr2ZnAl2", "space_group": "Amm2", "property": "orbital make-up of the electronic states", "method": {"name": "r²SCAN, with Löwdin's projections of the states", "program": "our DFT code", "known_error": "In our tests on 61 crystals, our DFT code and VASP agreed within 0.05 eV on a centre and 1 point on a share nine times in ten, but another choice of orbitals often changes a share by 10 to 60% of itself, and typically moves a centre by 0.1 eV, or by 0.3 for an early metal's d and 0.7 for a metal's p."}, "notes": ["Our DFT code projects the states on free atoms' orbitals, made orthogonal by Löwdin's method, and our own script averages over energy, so counts and shares are approximate.", "A shell's centre is the mean energy of the middle 80% of its filled states, over all its element's atoms, and its marks are the means around their 10% and 90% points. Its count includes its share of the bonds, so a formally empty shell has one too.", "In our tests against measurement (in arXiv:1505.05245 and arXiv:2007.11150), r²SCAN put the d states of Zn and Cd 1.6 to 3.2 eV too high.", "Energies are from the Fermi level, and states are counted down to −12 eV, or −17 for Zr 4d, Zn 3d and Al 3p. A shell may have gaps between its marks, so its centre is a mean and needn't be a level. Weight in a distant band can pull a mark far out, and the centre too.", "Densities of states are of both spins, and are converged to about 5%, except beside narrow peaks and in dips. Those at the Fermi level are averaged over about 0.1 eV, so beside a steep edge they take in its tail.", "The rest of the states lies in shells that aren't named, such as most elements' outer s, or in no orbital, as between the atoms. Most metals' empty p shells aren't projected on, so their neighbours' counts and shares take in part of that weight.", "These states are calculated without spin–orbit coupling, which would split Ir 5d.", "The remaining notes are on the crystal's structure and ground state.", "r²SCAN puts the magnetic metals Cr, Fe and Co too low in energy beside many of their compounds, so one that has been made can seem unstable, most of all where that element is among its competing phases.", "r²SCAN can give a metal moments that are too large, or that the real one lacks, and can choose the wrong order."], "caution": "The crystal's structure or ground state is in some doubt; see the notes after the results.", "structure": {"cell": {"a": 3.356, "b": 12.386, "c": 7.216}, "sites": [["Zr", "2a", 0, 0, 0], ["Zr", "4d", 0, 0.196, 0.3926], ["Co", "2a", 0, 0, 0.5969], ["Ir", "4e", 0.5, 0.1698, 0.0897], ["Zn", "2b", 0.5, 0, 0.3378], ["Al", "4e", 0.5, 0.1252, 0.7221]], "relaxed_in": "r²SCAN", "starting_structure": "a calculated one from the Open Quantum Materials Database"}, "values": {"filled_shells": {"Zr 4d": {"electrons_per_atom": 3.1, "centre_eV": -2.6, "lower_mark_eV": -5.3, "upper_mark_eV": -0.4}, "Co 3d": {"electrons_per_atom": 8.0, "centre_eV": -1.76, "lower_mark_eV": -3.1, "upper_mark_eV": -0.7}, "Ir 5d": {"electrons_per_atom": 8.0, "centre_eV": -3.19, "lower_mark_eV": -4.6, "upper_mark_eV": -1.6}, "Zn 3d": {"electrons_per_atom": 9.9, "centre_eV": -7.11, "lower_mark_eV": -7.2, "upper_mark_eV": -6.8}, "Al 3p": {"electrons_per_atom": 2.4, "centre_eV": -3.06, "lower_mark_eV": -6.2, "upper_mark_eV": -0.5}}, "states_at_the_fermi_level_per_eV_per_atom": 0.57, "mean_states_per_eV_per_atom_in_ranges_from_the_fermi_level": {"−1.5 to 0 eV": 0.73, "−0.3 to 0 eV": 0.67, "0 to 0.3 eV": 0.49, "0 to 1.5 eV": 0.48}, "shares_at_the_fermi_level_percent": {"Zr 4d": 42, "Al 3p": 16, "Ir 5d": 14, "Co 3d": 12, "the rest": 16}, "states_at_the_fermi_level_per_eV_per_atom_of_its_element": {"Zr 4d": 0.72, "Co 3d": 0.61, "Ir 5d": 0.36, "Zn 3d": 0.012, "Al 3p": 0.41}}, "ground_state": {"method": "r²SCAN", "program": "our DFT code", "energy_above_hull_meV_per_atom": 63, "magnetic_order": "antiferromagnetic", "kind_of_order_is_decided_in_this_method": false}, "notes_on_the_results": {"notes": ["Within 1.5 eV of the Fermi level the density of states, per eV and atom and averaged over about 0.1 eV, is highest (0.97) at −1.15 eV. Within 1.5 eV of the Fermi level it is lowest (0.28) at +0.60 eV.", "The remaining notes are on the crystal's structure and ground state.", "The magnetic order is undecided, since the lowest states are too close to rank with confidence."]}, "run_times": {"this_property": ["Our DFT code, r²SCAN single point with density of states (18 atoms, 165 k-points, 1,080-point k-mesh for the density of states, spin-polarised): 7.1 min on 16 vCPUs (AMD EPYC)."]}}